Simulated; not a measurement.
{"material": "amorphous Si₀.₈Ta₀.₂O₂.₁ on InGaAs₂", "family": "amorphous insulators on silicon, germanium and other cubic channels", "design": {"channel": "InGaAs2", "host": "Si", "guest": "Ta", "share": 0.2, "nitrogen": 0}, "what": "one cell of amorphous Si₀.₈Ta₀.₂O₂.₁", "formula": "Ta8O84Si32", "method": "Quenched from the melt with the learned potential PET-MAD, which also gave the vibrations, and relaxed with its cell in r²SCAN (our DFT code). The gap with vibrations is from one snapshot, so its difference from the gap at rest is noisy. A gap is at Γ. It passes over one filled level for every 20 anions, and up to as many empty ones that are spread over fewer than ten atoms. The optical permittivity is from r²SCAN in VASP.", "check_against_measurements": {"summary": "This method failed its check, against internal photoemission from one group on 12 channels and photoemission from seven groups on silicon. Between channels, a change in the insulator's conduction edge over the channel's valence edge was 0.68 eV off (root mean square), where 0.5 was allowed and predicting no change gives 0.70. A change of insulator was 0.69 eV off for electrons, against 0.64, and 0.87 for holes, against 0.92. Without silica, both were about twice as far off as predicting no change. Against internal photoemission, the conduction edges of insulators other than silica lay 0.5 eV too low on silicon, on average, and 0.5 eV too high on germanium. Barriers for holes were 0.7 eV too high on average, and Al₂O₃'s and HfO₂'s on silicon 0.9 to 2.3 eV too high. Nine of the alloy channels weren't compared, SiGe among them. The channel's gap, which the barrier for electrons subtracts, is unchecked, as are the density, the permittivity and the bonds.", "properties": {}}, "caveats": ["By our own rule, a cell is partly crystallised if its cations' strongest Bragg peak is over half a perfect crystal's. Glassy ones have 0.15 to 0.4 of it, and some lie between.", "The hybrid's gaps of these glasses can miss those of real films by about 2 eV either way. Silica's is 9.9 eV against a measured 8.9 (Afanas'ev and Stesmans, 2000)."], "quench_ps": 13.8, "partly_crystallised": false, "density_g_cm3": 3.323, "optical_permittivity_zz": 2.497, "gap_ev": {"r2scan": 5.026, "hse06": 6.223, "dielectric_dependent_pbe0": 8.525, "dielectric_dependent_pbe0_with_vibrations": 8.305}, "cations": {"Si": {"anions_around": 4.0, "median_bond_angstrom": 1.623}, "Ta": {"anions_around": 5.5, "median_bond_angstrom": 1.943}}, "largest_force_left_ev_angstrom": 0.034, "structure_from_learned_potential": {"lattice_angstrom": [[12.278, 0.0, 0.0], [0.0, 12.278, 0.0], [0.0, 0.0, 12.278]], "sites_fractional": [["O", 0.2799, 0.6956, 0.9601], ["O", 0.0202, 0.5027, 0.3012], ["O", 0.4, 0.4805, 0.9142], ["O", 0.4497, 0.1641, 0.7649], ["Si", 0.4397, 0.3943, 0.4066], ["O", 0.3473, 0.2685, 0.9196], ["Si", 0.0374, 0.3297, 0.677], ["O", 0.6903, 0.1174, 0.9217], ["Si", 0.3824, 0.1486, 0.8763], ["O", 0.1815, 0.6245, 0.342], ["O", 0.6131, 0.5752, 0.2026], ["O", 0.7548, 0.4223, 0.5458], ["Si", 0.8322, 0.4511, 0.6481], ["O", 0.5923, 0.6472, 0.4012], ["Si", 0.5899, 0.0357, 0.9352], ["O", 0.2602, 0.6982, 0.5668], ["Si", 0.7067, 0.3987, 0.8416], ["Si", 0.9388, 0.6471, 0.0415], ["Si", 0.0208, 0.9567, 0.5943], ["Si", 0.2294, 0.7338, 0.2947], ["O", 0.0933, 0.9453, 0.902], ["O", 0.0886, 0.2985, 0.3535], ["Ta", 0.0939, 0.1748, 0.4502], ["Si", 0.9927, 0.3753, 0.3106], ["O", 0.3871, 0.1429, 0.1697], ["Si", 0.346, 0.0904, 0.457], ["O", 0.8948, 0.3635, 0.3981], ["O", 0.7506, 0.5062, 0.3464], ["Si", 0.0571, 0.602, 0.3768], ["O", 0.9604, 0.34, 0.1893], ["O", 0.4473, 0.1196, 0.3774], ["Si", 0.7107, 0.2211, 0.2574], ["O", 0.3234, 0.9604, 0.4659], ["O", 0.1637, 0.8403, 0.3459], ["O", 0.7075, 0.0129, 0.4701], ["O", 0.2881, 0.5961, 0.7729], ["Ta", 0.7155, 0.1283, 0.5653], ["Si", 0.1694, 0.7588, 0.6455], ["O", 0.0883, 0.8437, 0.5901], ["O", 0.7173, 0.2776, 0.7904], ["O", 0.4138, 0.9274, 0.1175], ["O", 0.7689, 0.7065, 0.281], ["Ta", 0.3684, 0.6888, 0.6827], ["Si", 0.2827, 0.9002, 0.3576], ["O", 0.7844, 0.1147, 0.2846], ["O", 0.7667, 0.4797, 0.7576], ["O", 0.2257, 0.7263, 0.1638], ["O", 0.5828, 0.4397, 0.8397], ["O", 0.2302, 0.0262, 0.0615], ["O", 0.046, 0.6254, 0.9614], ["O", 0.0966, 0.0535, 0.5509], ["Si", 0.8381, 0.7934, 0.872], ["O", 0.4089, 0.6206, 0.131], ["O", 0.7479, 0.087, 0.7104], ["O", 0.3873, 0.3272, 0.5072], ["O", 0.9918, 0.0911, 0.365], ["O", 0.6109, 0.9572, 0.04], ["O", 0.5881, 0.2241, 0.5867], ["O", 0.8442, 0.7037, 0.9675], ["O", 0.067, 0.5689, 0.5019], ["O", 0.0923, 0.6607, 0.6966], ["Ta", 0.1892, 0.5783, 0.9063], ["Si", 0.5385, 0.6377, 0.1156], ["O", 0.8758, 0.8879, 0.2979], ["O", 0.5847, 0.9586, 0.8268], ["Ta", 0.8631, 0.3782, 0.0748], ["O", 0.96, 0.3192, 0.9719], ["O", 0.3962, 0.5206, 0.3872], ["Si", 0.2893, 0.6453, 0.0834], ["O", 0.4764, 0.8115, 0.6939], ["O", 0.0642, 0.2629, 0.7864], ["O", 0.2389, 0.1534, 0.4122], ["O", 0.5548, 0.4441, 0.4593], ["O", 0.0869, 0.4519, 0.6819], ["O", 0.9066, 0.3438, 0.669], ["O", 0.2719, 0.0757, 0.8639], ["O", 0.9452, 0.726, 0.1501], ["O", 0.2073, 0.4272, 0.8697], ["Si", 0.7688, 0.3969, 0.4167], ["Si", 0.0386, 0.5623, 0.6282], ["Si", 0.7648, 0.1584, 0.8216], ["Si", 0.1707, 0.0458, 0.9451], ["O", 0.0844, 0.2681, 0.5724], ["O", 0.4715, 0.0915, 0.9563], ["O", 0.5886, 0.1808, 0.2263], ["Si", 0.3319, 0.3824, 0.8535], ["Ta", 0.8579, 0.0167, 0.3855], ["O", 0.8659, 0.9234, 0.904], ["Si", 0.5015, 0.5699, 0.4596], ["O", 0.9726, 0.7021, 0.3593], ["O", 0.5643, 0.7668, 0.1338], ["Si", 0.3297, 0.0248, 0.1475], ["O", 0.3744, 0.3599, 0.7287], ["O", 0.7187, 0.777, 0.8149], ["O", 0.3683, 0.1279, 0.5805], ["Si", 0.9826, 0.9185, 0.833], ["Ta", 0.4425, 0.2502, 0.6341], ["O", 0.8935, 0.5287, 0.0827], ["Si", 0.001, 0.2212, 0.8934], ["O", 0.0852, 0.1456, 0.9592], ["O", 0.7566, 0.2961, 0.1581], ["O", 0.5049, 0.6437, 0.8037], ["O", 0.7541, 0.3995, 0.9626], ["O", 0.9147, 0.949, 0.5165], ["O", 0.4405, 0.3189, 0.2982], ["O", 0.2225, 0.5341, 0.054], ["Si", 0.8916, 0.7568, 0.2699], ["O", 0.9876, 0.9852, 0.72], ["O", 0.5701, 0.5914, 0.996], ["O", 0.2827, 0.9919, 0.2646], ["Si", 0.6823, 0.6116, 0.3095], ["O", 0.2584, 0.8021, 0.7323], ["O", 0.8426, 0.17, 0.5091], ["Si", 0.5139, 0.5406, 0.8879], ["Si", 0.517, 0.8678, 0.0652], ["O", 0.4611, 0.6165, 0.575], ["O", 0.4855, 0.8125, 0.9473], ["O", 0.6981, 0.2943, 0.3695], ["Ta", 0.5641, 0.8055, 0.8153], ["O", 0.9067, 0.5585, 0.6318], ["O", 0.3488, 0.7861, 0.3302], ["O", 0.9531, 0.7898, 0.8016], ["O", 0.8905, 0.1576, 0.8582], ["Si", 0.4642, 0.1914, 0.2664]]}, "structure_after_r2scan": {"lattice_angstrom": [[11.803, 0.115, 0.325], [0.115, 12.58, -0.192], [0.325, -0.192, 12.432]], "sites_fractional": [["O", 0.2842, 0.6808, 0.976], ["O", 0.0784, 0.4866, 0.2893], ["O", 0.3763, 0.4835, 0.9148], ["O", 0.4649, 0.164, 0.7614], ["Si", 0.4322, 0.3815, 0.4159], ["O", 0.3525, 0.2647, 0.9223], ["Si", 0.0435, 0.3474, 0.6727], ["O", 0.7015, 0.1026, 0.8968], ["Si", 0.3928, 0.1473, 0.8725], ["O", 0.1964, 0.6427, 0.3624], ["O", 0.6097, 0.5878, 0.2008], ["O", 0.7563, 0.4165, 0.5416], ["Si", 0.8246, 0.4535, 0.6468], ["O", 0.5713, 0.6347, 0.4079], ["Si", 0.5989, 0.0253, 0.9219], ["O", 0.2733, 0.7041, 0.5653], ["Si", 0.699, 0.4001, 0.849], ["Si", 0.929, 0.6402, 0.0476], ["Si", 0.0198, 0.9677, 0.5994], ["Si", 0.2198, 0.7477, 0.2983], ["O", 0.0933, 0.9563, 0.9061], ["O", 0.0773, 0.2748, 0.3357], ["Ta", 0.0768, 0.1823, 0.4567], ["Si", 0.0118, 0.3757, 0.2927], ["O", 0.3947, 0.1427, 0.173], ["Si", 0.342, 0.0931, 0.4623], ["O", 0.9044, 0.3945, 0.3787], ["O", 0.7265, 0.492, 0.3377], ["Si", 0.0762, 0.5854, 0.3741], ["O", 0.9762, 0.354, 0.1714], ["O", 0.4474, 0.1138, 0.3767], ["Si", 0.7306, 0.2083, 0.2607], ["O", 0.3096, 0.9686, 0.4577], ["O", 0.1464, 0.8524, 0.3486], ["O", 0.7278, 0.048, 0.4642], ["O", 0.2653, 0.5965, 0.7807], ["Ta", 0.7462, 0.1691, 0.543], ["Si", 0.1683, 0.7686, 0.632], ["O", 0.1101, 0.8696, 0.5811], ["O", 0.7103, 0.2808, 0.7993], ["O", 0.4081, 0.9353, 0.1123], ["O", 0.7641, 0.6955, 0.3026], ["Ta", 0.3604, 0.6841, 0.6931], ["Si", 0.2667, 0.9167, 0.3483], ["O", 0.8125, 0.1065, 0.2777], ["O", 0.7518, 0.4781, 0.758], ["O", 0.1974, 0.7237, 0.1733], ["O", 0.5686, 0.4379, 0.8554], ["O", 0.2285, 0.0467, 0.058], ["O", 0.041, 0.6135, 0.9663], ["O", 0.078, 0.0781, 0.5701], ["Si", 0.8429, 0.788, 0.8824], ["O", 0.3955, 0.6282, 0.156], ["O", 0.7667, 0.1173, 0.6821], ["O", 0.3798, 0.3148, 0.5143], ["O", 0.0195, 0.0627, 0.3615], ["O", 0.616, 0.9518, 0.0263], ["O", 0.5977, 0.2399, 0.5837], ["O", 0.8386, 0.7044, 0.9782], ["O", 0.0673, 0.5377, 0.4916], ["O", 0.0698, 0.6816, 0.6516], ["Ta", 0.1927, 0.5632, 0.9219], ["Si", 0.5274, 0.6464, 0.1223], ["O", 0.8847, 0.8669, 0.3072], ["O", 0.5894, 0.9449, 0.8173], ["Ta", 0.8614, 0.379, 0.073], ["O", 0.9596, 0.327, 0.9598], ["O", 0.3791, 0.5028, 0.4057], ["Si", 0.2759, 0.6408, 0.0996], ["O", 0.4775, 0.7959, 0.696], ["O", 0.0752, 0.2753, 0.7721], ["O", 0.2336, 0.1608, 0.4281], ["O", 0.55, 0.4326, 0.4627], ["O", 0.0808, 0.4711, 0.6872], ["O", 0.9055, 0.352, 0.6702], ["O", 0.2819, 0.0742, 0.8578], ["O", 0.9407, 0.714, 0.1561], ["O", 0.1944, 0.4136, 0.8815], ["Si", 0.7714, 0.3991, 0.4109], ["Si", 0.0316, 0.5665, 0.6151], ["Si", 0.771, 0.1655, 0.8049], ["Si", 0.1736, 0.0551, 0.9412], ["O", 0.0932, 0.2957, 0.5609], ["O", 0.4796, 0.0895, 0.9498], ["O", 0.6034, 0.1721, 0.2366], ["Si", 0.3253, 0.3724, 0.8592], ["Ta", 0.8798, 0.0035, 0.3785], ["O", 0.8596, 0.9172, 0.9115], ["Si", 0.4871, 0.5532, 0.4705], ["O", 0.9752, 0.6729, 0.3564], ["O", 0.5564, 0.7727, 0.1289], ["Si", 0.3241, 0.0354, 0.1459], ["O", 0.3699, 0.3527, 0.7342], ["O", 0.727, 0.7648, 0.8187], ["O", 0.3768, 0.1212, 0.5833], ["Si", 0.9849, 0.9154, 0.8411], ["Ta", 0.4455, 0.2459, 0.6349], ["O", 0.8763, 0.5284, 0.0881], ["Si", 0.0085, 0.232, 0.8781], ["O", 0.091, 0.159, 0.9438], ["O", 0.7685, 0.2887, 0.1648], ["O", 0.4945, 0.639, 0.8109], ["O", 0.7479, 0.4032, 0.9668], ["O", 0.9158, 0.953, 0.5189], ["O", 0.4427, 0.3095, 0.3057], ["O", 0.2144, 0.5296, 0.0728], ["Si", 0.8924, 0.7378, 0.28], ["O", 0.9793, 0.9723, 0.7271], ["O", 0.55, 0.5937, 0.0026], ["O", 0.2619, 0.0053, 0.2586], ["Si", 0.6691, 0.6055, 0.3136], ["O", 0.2424, 0.7955, 0.7356], ["O", 0.894, 0.1921, 0.4955], ["Si", 0.4978, 0.5431, 0.8958], ["Si", 0.5149, 0.8703, 0.0589], ["O", 0.4536, 0.5942, 0.5914], ["O", 0.4827, 0.8121, 0.9449], ["O", 0.7219, 0.2786, 0.3805], ["Ta", 0.5668, 0.7963, 0.8133], ["O", 0.8938, 0.5604, 0.6244], ["O", 0.3411, 0.8077, 0.3121], ["O", 0.9708, 0.785, 0.8203], ["O", 0.8994, 0.1673, 0.8414], ["Si", 0.47, 0.1848, 0.2711]]}, "run_times": ["r²SCAN and HSE06 on the channel's crystal in our DFT code (8 atoms): 279 s on 16 vCPUs (AMD EPYC).", "melt, quench and vibrations of the glass with PET-MAD, 6 runs (124 atoms): 1,035 to 2,204 s each on 4 vCPUs (AMD EPYC, Intel Xeon).", "r²SCAN relaxation of the glass in our DFT code, 6 runs (124 atoms): 179 to 843 s each on 16 vCPUs (AMD EPYC).", "levels of the glass in our DFT code, once with HSE06 and twice with dielectric-dependent PBE0, 6 runs (124 atoms): 319 to 1,192 s each on 16 vCPUs (AMD EPYC, Intel Xeon).", "melt and quench of the insulator on the channel with PET-MAD, 10 runs (255 atoms): 562 to 2,476 s each on 16 vCPUs (AMD EPYC, Intel Xeon).", "r²SCAN relaxation of the stack in our DFT code, 10 runs (255 atoms): 266 to 487 s each on 16 vCPUs (AMD EPYC, Intel Xeon)."]}